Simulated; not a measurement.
{"formula": "Cs4U2V2O13", "space_group": "Pmmn", "property": "spin–orbit splittings at the band edges", "method": {"name": "r²SCAN with spin–orbit coupling", "program": "dft", "known_error": "In our tests on 11 semiconductors with no atom heavier than tellurium, r²SCAN's split-off energies were typically 5% under the measured ones (in Carrier and Wei, arXiv:cond-mat/0403409), while its gaps are usually too narrow, and its spin splittings have had only one test against measurement (Sakano et al., arXiv:1205.3005)."}, "notes": ["The bands, and so the gap, were made self-consistent with spin–orbit coupling, with no atom moved.", "The crystal has an inversion, which with time reversal keeps every level twofold, so no band's spins are split.", "The remaining notes are on the crystal's structure and ground state.", "Where empty 5f levels set the gap, that in r²SCAN can be far narrower than a hybrid functional's, and we haven't tested it against measurement.", "With spin–orbit coupling a gap in r²SCAN is usually too narrow, so it needn't be nearer the real one than the gap without."], "caution": "Some of these results are doubtful; see the notes after them.", "structure": {"origin_choice": 2, "cell": {"a": 8.449, "b": 13.66, "c": 7.189}, "sites": [["Cs", "2a", 0.25, 0.25, 0.2309], ["Cs", "2b", 0.25, 0.75, 0.8708], ["Cs", "4e", 0.25, 0.5542, 0.4877], ["U", "4c", 0, 0, 0], ["V", "4f", 0.0413, 0.25, 0.7148], ["O", "2a", 0.25, 0.25, 0.6688], ["O", "4e", 0.25, 0.5116, 0.9548], ["O", "4f", 0.5516, 0.25, 0.5142], ["O", "8g", -0.011, 0.1481, 0.8386], ["O", "8g", 0.0322, 0.0677, 0.2204]], "relaxed_in": "r²SCAN", "starting_structure": "a measured one from the Crystallography Open Database"}, "values": {"r²SCAN_gap_without_the_coupling_eV": 2.42, "r²SCAN_gap_with_the_coupling_eV": 1.89, "valence_top_at": "Γ", "conduction_bottom_at": "Γ", "valence_spin_splitting_meV": 0, "valence_spin_splitting_coefficient_α_eV_Å": 0, "conduction_spin_splitting_meV": 0, "conduction_spin_splitting_coefficient_α_eV_Å": 0}, "ground_state": {"method": "r²SCAN", "program": "dft", "energy_above_hull_meV_per_atom": 0, "magnetic_order": "none"}, "notes_on_the_results": {"notes": ["Without the coupling, the valence edge at Γ has three levels within 253 meV. With it, the second pair of levels there lies 98 meV lower than the first, and the third 624 meV lower. The closest fit to one threefold level has a split-off energy of 547 meV. That doesn't count as a value, since without the coupling another level lies only 26 meV beyond them, and may be among those pairs.", "Without the coupling, the conduction edge isn't a threefold level that lies clear of the other bands, so it gets no split-off energy.", "The remaining notes are on the crystal's structure and ground state.", "The ground state's band edges weren't searched for again with spin–orbit coupling, so its gap with that may be too wide."]}, "run_times": {"this_property": ["r²SCAN+SOC single point with band energies (42 atoms, 18 k-points, with a search for the band edges over many further k-points): 56 s on 16 vCPUs (AMD EPYC)."]}}